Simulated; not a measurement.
{"formula": "MgIn2VO6", "space_group": "P1", "property": "band gap and magnetic moments under pressure", "method": {"name": "r²SCAN+U (U = 1 eV on V), from cells of slightly less and more volume with the shape and atoms relaxed, at 0 K", "program": "dft", "known_error": "In our tests of r²SCAN on nine mostly stiff crystals without moments, the gap's dE/d ln V was on average 1.0 eV from the measured one and its dE/dP 7 meV per GPa, though a soft crystal's error per GPa can be many times that, and those tests say nothing of a magnet's slopes."}, "notes": ["The remaining notes are on the crystal's structure and ground state.", "r²SCAN+U can choose the wrong magnetic order, or give one to a crystal that really has none.", "A U can give moments to a compound with one d electron that really has none, as it does the metal SrVO₃, and VO₂, whose ions really pair."], "caution": "The crystal's structure or ground state is in some doubt; see the notes after the results.", "structure": {"cell": {"a": 5.227, "b": 5.296, "c": 5.541, "alpha": 61.62, "beta": 89.63, "gamma": 60.68}, "sites": [["Mg", "1a", 0, 0, 0], ["In", "1a", 0.2897, 0.4306, 0.8494], ["In", "1a", 0.78, 0.4452, 0.3431], ["V", "1a", 0.4955, 0.0069, 0.4854], ["O", "1a", 0.1293, 0.5046, 0.1973], ["O", "1a", 0.2446, 0.9206, 0.6848], ["O", "1a", 0.3777, 0.9257, 0.1981], ["O", "1a", 0.6217, 0.1654, 0.6892], ["O", "1a", 0.7024, 0.1791, 0.2002], ["O", "1a", 0.8607, 0.5446, 0.6773]], "relaxed_in": "r²SCAN+U (U = 1 eV on V)", "starting_structure": "a calculated one from the Alexandria database"}, "values": {"gap_slope_with_pressure_meV_per_GPa": -10.8, "gap_slope_with_log_volume_eV": 1.66, "least_direct_gap_slope_with_log_volume_eV": 1.54, "log_moment_slope_with_log_volume": 0.39, "hydrostatic_bulk_modulus_GPa": 154}, "ground_state": {"method": "r²SCAN+U", "program": "dft", "energy_above_hull_meV_per_atom": 65, "band_gap_eV": 1.09, "magnetic_order": "ferromagnetic", "kind_of_order_is_decided_in_this_method": false}, "notes_on_the_results": {"notes": ["With 2% less and more volume (steps of 0.02 in ln V), and the shape and atoms relaxed, in the same magnetic order, the pressure changes by +3.24 and −2.92 GPa, which is a bulk modulus of 154 GPa. Each 1% of volume changes a by 0.21%, b by 0.26% and c by 0.39%, and the angles too.", "The r²SCAN+U gap changes by −32 meV when squeezed and by +34 meV when stretched, so dE/d ln V is 1.66 eV and dE/dP is −10.8 meV per GPa.", "The least direct gap changes by −29 meV when squeezed and by +32 meV when stretched, so its dE/d ln V is 1.54 eV and its dE/dP is −10.0 meV per GPa.", "The integral of the spin density's size, which is 0.12 μB per atom, changes by −0.76% when squeezed and by +0.79% when stretched, so d ln m/d ln V is 0.39. The net moment doesn't change.", "The remaining notes are on the crystal's structure and ground state.", "The magnetic order is undecided, since the lowest states are too close to rank with confidence.", "The gap depends on the order: in r²SCAN+U and on the same k-points, another state, with opposed spins and no net moment, has a gap that is 0.15 eV wider."]}, "run_times": {"this_property": ["r²SCAN+U relaxation in a fixed cell, 9 runs (10 atoms, 7×7×7 k-mesh, spin-polarised): from 33 s (1 step) to 95 s (6 steps) on 16 vCPUs, summing to 11 min.", "r²SCAN+U single point with band energies, 3 runs (10 atoms, 7×7×7 k-mesh, spin-polarised): from 20 s (bands at 159 k-points) to 28 s (bands at 129 k-points) on 16 vCPUs (AMD EPYC), summing to 74 s.", "Together these used 3.2 vCPU-hours."]}}